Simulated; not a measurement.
{"formula": "PrSn2", "space_group": "Cmmm", "property": "surface energy and work function", "of": {"face": "(1 1 0)", "termination": "half a plane of Sn, with Sn at 0.83 Å and Pr at 1.55 Å beneath it as cut"}, "method": {"name": "r²SCAN on a slab", "program": "our DFT code"}, "notes": ["The cut leaves half of one plane on each side, and a face that ends in a whole plane can have very different values.", "The cut breaks 15.1 Pr–Sn (3.28 to 3.30 Å) and 7.6 Sn–Sn (2.99 to 3.20 Å) bonds per nm², for the two new faces together.", "The slab is bare and stoichiometric. A learned potential (PET-OMat) chose its cut and starting positions, from which r²SCAN relaxed it.", "The values leave out spin–orbit coupling.", "The remaining notes are on the crystal's structure and ground state.", "Pr is calculated as trivalent, with its 4f electrons held in the core, so their moment and levels are left out. Its PAW file is pslibrary's, regenerated with an added f projector that was set by agreement with VASP.", "The ground state's values with spin–orbit coupling are our DFT code's without it, plus the changes that VASP finds in r²SCAN, since our DFT code can't add it with our PAW files that hold 4f electrons in the core."], "caution": "Some of these results are doubtful; see the notes after them.", "values": {"surface_energy_J_per_m2": null, "work_function_eV": null}, "structure": {"cell": {"a": 4.484, "b": 16.769, "c": 4.571}, "sites": [["Pr", "4i", 0, 0.3574, 0], ["Sn", "2a", 0, 0, 0], ["Sn", "2c", 0.5, 0, 0.5], ["Sn", "4j", 0, 0.1912, 0.5]], "relaxed_in": "r²SCAN", "starting_structure": "a calculated one from the Materials Project", "slab": {"atoms": 48, "thickness_A": 17.3, "surface_cell": {"a": 4.57, "b": 17.36, "gamma": 90.0}}}, "ground_state": {"method": "r²SCAN", "program": "our DFT code", "energy_above_hull_meV_per_atom": 0, "magnetic_order_without_4f_moments": "none"}, "notes_on_the_results": {"notes": ["More than 3.5 Å below the face, neighbouring atoms move 0.6 Å against each other as the slab relaxes, so it may no longer be a piece of this crystal. So its figures are unreliable, and none is given as a value."], "on_the_method": {"known_error": "None applies, since it gives no value."}}, "run_times": {"this_property": ["The learned potential PET-OMat, first guess at the structure, which DFT may not use (6 atoms): 7 s on 4 vCPUs (Intel Xeon).", "The learned potential PET-OMat, screening and relaxations of candidate slabs, 3 runs (at most 112 atoms): from 46 s (1 face) to 4.0 min (14 faces) on 16 vCPUs, summing to 6.7 min.", "Our DFT code, r²SCAN relaxation in a fixed cell, 6 runs (cell with vacuum): from 9 s (12 atoms, 72 k-points, 5 steps) to 3.4 min (48 atoms, 24 k-points, 10 steps) on 16 vCPUs, summing to 8.2 min.", "Our DFT code, r²SCAN single point, 11 runs: from 22 s (6 atoms, 1,260 k-points) to 3.9 min (48 atoms, 48 k-points, cell with vacuum) on 16 vCPUs (Intel Xeon), summing to 12 min.", "Together these used 7.2 vCPU-hours.", "These runs were for 6 cuts of its faces together."]}}